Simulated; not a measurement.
{"formula": "Cu2GaBS4", "space_group": "I-4", "property": "point defect", "of": {"defect": "Mg on Ga's site"}, "method": {"name": "r²SCAN supercell at one k-point, searched from several starting structures in PBEsol, corrected for its size, and set against HSE06's band edges", "program": "VASP 6.6.1, with our DFT code for the band edges and the permittivity, and pydefect 0.10.1 for the correction", "known_error": "Twenty-four acceptors' levels were 0.26 eV from measured ones on average, and mostly too deep; formation energies were 0.5 eV off for Schottky and Frenkel pairs, nearly all in halides, and a like calculation of neutral oxygen vacancies was 0.8 eV off."}, "notes": ["Charges from +1 to −1 were calculated, in a supercell of 48 atoms whose images lie 9.5 Å apart. There, at one mean-value k-point, away from Γ, VASP relaxed eight defect structures with PBEsol, and then, with r²SCAN, the best at each charge that the defect held. A relaxation stops, often at its first step in the second functional, once it is predicted to gain under 4 meV more in the first or 8 meV in the second, and that gain is counted. One that runs out of steps may have up to 50 meV left. The size correction (after Kumagai and Oba) uses a static permittivity of 9.4 to 9.7 by axis.", "The remaining notes are on the crystal's structure and ground state.", "r²SCAN puts Cu's and Ag's filled d levels too high, so such a compound's gap is typically 0.6 to 1.1 eV too narrow, and can close."], "caution": "Some of these results are doubtful; see the notes after them.", "structure": {"cell": {"a": 5.138, "c": 9.851}, "sites": [["Cu", "2a", 0, 0, 0], ["Cu", "2c", 0, 0.5, 0.25], ["Ga", "2b", 0, 0, 0.5], ["B", "2d", 0, 0.5, 0.75], ["S", "8g", 0.2185, 0.2778, 0.8627]], "relaxed_in": "r²SCAN", "starting_structure": "a calculated one from the Open Quantum Materials Database"}, "values": {"host_band_gap_eV": 3.08, "stable_charges": [0, -1], "transition_levels": [{"charges": "0/-1", "above_valence_band_eV": 0.12, "below_conduction_band_eV": 2.96, "kind": "probably a shallow acceptor"}], "formation_energy_with_fermi_level_at_valence_band_top_eV": {"0": 1.15, "-1": 1.27}, "formation_energy_with_fermi_level_in_mid_gap_eV": -0.27, "growth_for_these_energies": {"favours_the_defect": "most", "chemical_potentials_from_elements_at_0_K_eV": {"Mg": -2.64, "Ga": -1.42}, "in_equilibrium_with": ["the phases into which the crystal would decompose, in its place", "solid CuBS₂ from the Materials Project", "solid CuGaS₂ from the Materials Project", "solid MgS from the Materials Project", "solid Cu₃BS₄ from Alexandria"]}, "unpaired_electrons": {"0": 1, "-1": 0}}, "ground_state": {"method": "r²SCAN", "program": "our DFT code", "energy_above_hull_meV_per_atom": 9, "magnetic_order": "none"}, "notes_on_the_results": {"notes": ["Aligned by the mean electrostatic potential, HSE06's valence-band top lies 0.71 eV below r²SCAN's, and its conduction-band bottom 0.16 eV above r²SCAN's, whose gap is 2.20 eV with the supercell's settings. Unless it is said below, a deep level stays put while those edges move, so its depth changes by that edge's shift.", "At a charge of 0 the hole has a wide orbital made of the band's own states, so that hole's energy is counted from the valence-band top, and moves with it from r²SCAN to HSE06.", "At a charge of −1, it has 4 S at 2.38 Å, where Ga had 4 S at 2.29 Å. At a charge of 0, with one unpaired electron and 42% of the atoms' spin on six Cu, it has 4 S at 2.38 Å, where Ga had 4 S at 2.29 Å.", "These energies put the crystal 9 meV per atom above its competing phases of other formulas, which is within the functional's error, so it is taken as level with them, which narrows the chemical potentials' range or fixes them.", "With the Fermi level at the valence-band top, the formation energy is 1.46 eV at a charge of +1. By these runs that charge is never stable, and in a larger cell the defect may not keep it.", "With the Fermi level less than 1.81 eV below the conduction-band bottom its energy is below zero, so it would form until it had pushed the Fermi level back.", "The level (0/−1) is probably shallow, since nearly all of its depth is the correction for the cell's size. Only the nearest neighbours are listed, so longer bonds may be left out. HSE06 often makes so wide a gap too narrow, by a few tenths of an eV or, in the widest, by over 2 eV, so levels may lie further from one edge or both than is given, and one just inside the true gap may be missed. The edges' error also passes into the formation energies of charged states, and of those with a shallow or localised carrier."]}, "run_times": {"this_property": ["Our DFT code, r²SCAN single point (8 atoms, 75 k-points): 9 s on 4 vCPUs (AMD EPYC).", "Our DFT code, HSE06 single point with band energies (8 atoms, 75 k-points, bands at 5 k-points): 46 s on 16 vCPUs (AMD EPYC).", "Our DFT code, r²SCAN single point with band energies (8 atoms, 128 k-points, bands at 4 k-points): 9 s on 4 vCPUs (AMD EPYC).", "Our DFT code, r²SCAN DFPT Γ-point phonons, permittivity and Born charges with their ground state (8 atoms, 128 k-points, further k-points of its own for the field's response): 21 s on 16 vCPUs (AMD EPYC).", "pydefect, finite-size charge corrections, 8 runs: 2 to 3 s each on 4 vCPUs (AMD EPYC), summing to 19 s.", "Its runs, timed or not, include those on the perfect crystal, and any on an element, but not those behind its hull of competing phases."]}}